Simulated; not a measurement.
{"material": "TaSi₂ on N-terminated diamond(001)", "family": "contacts to diamond", "design": {"semiconductor": "diamond", "face": "(001)", "contact": "TaSi2", "termination": "N"}, "name": "TaSi₂ on N-terminated diamond(001)", "semiconductor": "diamond", "semiconductor_face": "(001)", "contact": "TaSi2", "contact_structure": "CrSi₂ type", "contact_space_group": "P6_222", "spin": "none, so any magnetic order is left out", "terminating_element": "N", "segregated_element": null, "method": "Periodic cells of alternating semiconductor and contact, each with two interfaces and its own orientation of the contact, which takes the strain. The learned potential PET-MAD chose each cell's endings and arrangement. Our DFT code then relaxed all but the semiconductor's middle in r²SCAN (PAW, 480 eV). A barrier joins r²SCAN's Fermi level to the bulk's HSE06 band edges through the electrostatic potential in that middle, with spin–orbit coupling in the valence edge. It and the interface energy are means of the cell's two interfaces. The interface energy is against the bulk semiconductor and the strained contact, whose strain energy is the learned potential's, at the chemical potentials given, which are in the middle of any range that is left free, and against the pure element for any added atoms. That with no reservoir has each cell at the potentials that favour it least, of those that the two crystals allow. A relaxation has settled once its forces are under 0.12 eV/Å and the next step promises under 0.03 eV, or once they are under 0.35 eV/Å and two steps have gained under 0.03 eV.", "check_against_measurements": {"summary": "This method failed its comparison with measurements on such contacts. Against published hole barriers of 38 contacts on bare or terminated diamond, it was 0.62 eV off (root mean square), and 0.31 eV too high on average. The difference between two contacts or terminations was 0.66 eV off, which ties with the 0.67 eV of predicting none. Compounds and interface energies are unchecked. That comparison came before terminated faces were made to keep their order, and a rerun of most of those cases was no better. The calculated gap is 5.30 eV, against a measured 5.47 (as quoted by Baumann and Nemanich, Journal of Applied Physics 83, 2072, 1998). So these values are this method's, and aren't known to be a real contact's.", "properties": {}}, "notes": ["with one cell, the barrier is that of the arrangement found, and another search could give a different one", "every interface is clean and at 0 K; the search lets the outer 3 to 4 Å of each crystal mix, which for a reactive metal can take up most or all of the contact, as that may be only 11 Å thick", "the search is short and can miss the lowest arrangement, and the barriers have no image lowering or band bending", "the k-mesh is shifted to leave out the zone's centre, so states at a band's very edge aren't sampled; a negative barrier means that the Fermi level lies in the band, and its size is rough", "VASP supplied the band edges' small steps from the k-mesh to the true extrema, and the spin–orbit shift", "each face has one terminating atom for each of its outer atoms, and the search favoured arrangements that keep that layer on it under the contact"], "electron_barrier_eV": 3.03, "hole_barrier_eV": 2.27, "hse06_band_gap_eV": 5.3, "interface_energy_J_per_m2": 3.62, "interface_energy_with_no_reservoir_J_per_m2": 3.62, "values_are": "means over the cells", "cells_without_a_result": 0, "barrier_standard_error_eV": 0.31, "barrier_standard_error_is": "from the difference between a cell's two interfaces", "chemical_potentials_against_the_elements_eV": {"C": 0.0, "Ta": -0.69, "Si": -0.35}, "cells": [{"contact_face": "(10-11)", "contact_strains_percent": [5.4, -2.6], "area_angstrom2": 38.0, "formula": "C108N12Si24Ta12", "electron_barrier_eV": 3.03, "hole_barrier_eV": 2.27, "interface_energy_J_per_m2": 3.62, "rough_electron_barriers_at_the_semiconductors_upper_and_lower_faces_from_the_field_in_its_middle_eV": [2.72, 3.34], "k_mesh": [6, 4, 1], "largest_force_eV_per_angstrom": 0.334, "relaxation_settled": true, "thickest_mixed_layer_angstrom": 0.0, "contact_atoms": 36, "contact_atoms_over_3.6_angstrom_from_the_semiconductors": 26, "structure_from_the_learned_potential": {"lattice_angstrom": [[-5.035, 0.0, 0.0], [-2.518, -7.553, 0.0], [1.373, 2.28, 32.187]], "species": ["Si", "Si", "Si", "Ta", "Si", "Ta", "Ta", "Si", "Si", "N", "N", "N", "N", "N", "N", "C", "C", "C", "C", "C", "C", "C", "C", "C", "C", "C", "C", "C", "C", "C", "C", "C", "C", "C", "C", "C", "C", "C", "C", "C", "C", "C", "C", "C", "C", "C", "C", "C", "C", "C", "C", "C", "C", "C", "C", "C", "C", "C", "C", "C", "C", "C", "C", "C", "C", "C", "C", "C", "C", "C", "C", "C", "C", "C", "C", "C", "C", "C", "C", "C", "C", "C", "C", "C", "C", "C", "C", "C", "C", "C", "C", "C", "C", "C", "C", "C", "C", "C", "C", "C", "C", "C", "C", "C", "C", "C", "C", "C", "C", "C", "C", "C", "C", "C", "C", "C", "C", "C", "C", "C", "C", "C", "C", "N", "N", "N", "N", "N", "N", "Si", "Si", "Si", "Si", "Ta", "Ta", "Ta", "Si", "Si", "Si", "Si", "Si", "Si", "Ta", "Ta", "Ta", "Si", "Si", "Si", "Si", "Si", "Si", "Ta", "Ta", "Ta", "Si", "Si"], "cartesian_positions_angstrom": [[-5.056, -5.195, -12.894], [-5.113, -2.642, -12.863], [-3.842, -7.461, -12.283], [-2.705, -1.947, -11.733], [-2.58, -4.455, -11.655], [-6.352, -6.609, -11.146], [-5.089, -3.803, -10.581], [-3.87, -6.061, -10.414], [-4.953, -1.267, -10.157], [-6.311, -6.338, -8.927], [-1.24, -1.231, -8.878], [-1.271, -3.769, -8.866], [-3.802, -3.774, -8.836], [-3.771, -1.28, -8.814], [-3.78, -6.272, -8.735], [-6.307, -5.041, -8.066], [-1.265, -2.519, -8.034], [-3.765, -0.009, -8.031], [-3.772, -2.528, -8.003], [-3.77, -7.549, -8.002], [-3.78, -5.008, -7.979], [-2.514, -2.522, -7.115], [-5.04, -2.517, -7.106], [-2.511, -5.032, -7.116], [-2.514, -0.01, -7.114], [-5.051, -5.033, -7.112], [-7.55, -7.55, -7.108], [-2.52, -1.265, -6.23], [-5.03, -1.253, -6.224], [-2.508, -6.291, -6.228], [-5.043, -6.297, -6.237], [-5.05, -3.777, -6.229], [-2.504, -3.781, -6.227], [-1.26, -1.253, -5.338], [-3.775, -3.782, -5.345], [-6.291, -6.294, -5.335], [-3.778, -6.293, -5.347], [-3.775, -1.269, -5.333], [-1.259, -3.772, -5.33], [-3.777, -5.04, -4.453], [-1.259, 0.006, -4.452], [-3.776, -2.528, -4.45], [-6.292, -5.034, -4.446], [-3.778, -0.005, -4.449], [-1.26, -2.51, -4.446], [-5.036, -5.036, -3.561], [-5.036, -2.518, -3.561], [-2.518, -5.036, -3.561], [-2.518, -2.518, -3.561], [-2.518, 0.0, -3.561], [0.0, 0.0, -3.561], [-5.036, -3.777, -2.67], [-5.036, -1.259, -2.67], [-2.518, -3.777, -2.67], [-2.518, -1.259, -2.67], [-5.036, -6.294, -2.67], [-2.518, -6.294, -2.67], [-3.777, -6.294, -1.78], [-3.777, -3.777, -1.78], [-6.294, -6.294, -1.78], [-6.294, -3.777, -1.78], [-1.259, -1.259, -1.78], [-3.777, -1.259, -1.78], [-3.777, -5.036, -0.89], [-3.777, -2.518, -0.89], [-6.294, -5.036, -0.89], [-1.259, -2.518, -0.89], [-1.259, 0.0, -0.89], [-3.777, 0.0, -0.89], [-2.518, -7.553, 0.0], [-2.518, -5.036, 0.0], [-5.036, -7.553, 0.0], [-5.036, -5.036, 0.0], [-5.036, -2.518, 0.0], [-2.518, -2.518, 0.0], [-2.518, -6.294, 0.89], [-2.518, -3.777, 0.89], [-5.036, -6.294, 0.89], [-5.036, -3.777, 0.89], [-5.036, -1.259, 0.89], [-2.518, -1.259, 0.89], [-3.777, -1.259, 1.78], [-6.294, -6.294, 1.78], [-1.259, -1.259, 1.78], [-3.777, -6.294, 1.78], [-3.777, -3.777, 1.78], [-1.259, -3.777, 1.78], [-6.294, -7.553, 2.67], [-6.294, -5.036, 2.67], [-3.777, -7.553, 2.67], [-3.777, -5.036, 2.67], [-3.777, -2.518, 2.67], [-1.259, -2.518, 2.67], [-2.518, -2.518, 3.561], [-5.036, -7.553, 3.561], [-5.036, -2.518, 3.561], [-2.518, -7.553, 3.561], [-2.518, -5.036, 3.561], [-5.036, -5.036, 3.561], [-2.518, -3.781, 4.449], [-2.513, -1.255, 4.45], [-5.036, -1.258, 4.447], [-5.035, -3.784, 4.444], [-5.037, -6.293, 4.448], [-2.515, -6.29, 4.457], [-6.29, -3.787, 5.334], [-1.257, -1.26, 5.341], [-3.78, -3.772, 5.336], [-3.775, -1.26, 5.342], [-6.282, -6.294, 5.349], [-3.789, -6.282, 5.345], [-1.256, -2.527, 6.204], [-3.777, -2.519, 6.222], [-6.287, -5.039, 6.236], [-6.289, -7.552, 6.237], [-3.786, -5.022, 6.238], [-1.263, 0.01, 6.225], [-2.498, -2.563, 7.086], [-2.519, -5.032, 7.104], [-2.53, -7.539, 7.1], [-5.055, -2.548, 7.125], [-5.019, -7.541, 7.136], [-5.035, -4.982, 7.189], [-2.511, -3.799, 7.871], [-5.053, -1.234, 7.926], [-2.539, -6.294, 7.971], [-2.485, -1.317, 7.969], [-5.048, -3.726, 8.019], [-5.015, -6.268, 8.033], [-3.81, -1.472, 9.166], [-6.326, -6.416, 9.238], [-1.219, -1.147, 9.566], [-2.628, -3.851, 9.603], [-3.764, -6.164, 10.02], [-5.042, -3.26, 10.486], [-3.745, -0.289, 11.3], [-6.354, -5.312, 11.328], [-2.493, -2.475, 11.737], [-3.704, -4.661, 12.31], [-3.706, -7.205, 12.355], [-5.035, -1.792, 12.918], [-6.389, -6.48, 13.568], [-6.311, -3.907, 13.51], [-2.521, -1.067, 14.111], [-3.789, -5.774, 14.658], [-3.867, -3.21, 14.69], [-5.051, -0.401, 15.223], [-1.203, -2.532, 15.841], [-6.222, -5.024, 15.87], [-5.023, -7.175, 16.464], [-3.862, -4.356, 16.956], [-3.784, -1.785, 16.983], [-2.523, -6.511, 17.557], [-1.244, -3.633, 18.199], [-1.362, -1.07, 18.208], [-5.014, -5.798, 18.696]]}, "structure_relaxed_in_r2scan": {"lattice_angstrom": [[-5.035, 0.0, 0.0], [-2.518, -7.553, 0.0], [1.305, 2.359, 32.244]], "species": ["Si", "Si", "Si", "Ta", "Si", "Ta", "Ta", "Si", "Si", "N", "N", "N", "N", "N", "N", "C", "C", "C", "C", "C", "C", "C", "C", "C", "C", "C", "C", "C", "C", "C", "C", "C", "C", "C", "C", "C", "C", "C", "C", "C", "C", "C", "C", "C", "C", "C", "C", "C", "C", "C", "C", "C", "C", "C", "C", "C", "C", "C", "C", "C", "C", "C", "C", "C", "C", "C", "C", "C", "C", "C", "C", "C", "C", "C", "C", "C", "C", "C", "C", "C", "C", "C", "C", "C", "C", "C", "C", "C", "C", "C", "C", "C", "C", "C", "C", "C", "C", "C", "C", "C", "C", "C", "C", "C", "C", "C", "C", "C", "C", "C", "C", "C", "C", "C", "C", "C", "C", "C", "C", "C", "C", "C", "C", "N", "N", "N", "N", "N", "N", "Si", "Si", "Si", "Si", "Ta", "Ta", "Ta", "Si", "Si", "Si", "Si", "Si", "Si", "Ta", "Ta", "Ta", "Si", "Si", "Si", "Si", "Si", "Si", "Ta", "Ta", "Ta", "Si", "Si"], "cartesian_positions_angstrom": [[-5.067, -5.203, -12.924], [-5.071, -2.697, -12.925], [-3.895, -7.462, -12.301], [-2.684, -1.965, -11.748], [-2.595, -4.474, -11.718], [-6.359, -6.642, -11.221], [-5.095, -3.804, -10.614], [-3.832, -6.044, -10.455], [-4.96, -1.273, -10.188], [-6.313, -6.337, -8.908], [-1.249, -1.226, -8.896], [-1.273, -3.778, -8.875], [-3.784, -3.775, -8.854], [-3.762, -1.28, -8.835], [-3.765, -6.284, -8.751], [-6.303, -5.052, -8.083], [-1.262, -2.515, -8.062], [-3.764, -0.008, -8.049], [-3.764, -2.526, -8.033], [-3.771, -7.559, -8.021], [-3.772, -5.013, -8.004], [-2.51, -2.522, -7.134], [-5.035, -2.518, -7.128], [-2.506, -5.034, -7.126], [-2.514, -0.007, -7.126], [-5.043, -5.036, -7.127], [-7.546, -7.552, -7.122], [-2.519, -1.264, -6.242], [-5.032, -1.256, -6.238], [-2.512, -6.296, -6.236], [-5.035, -6.297, -6.241], [-5.046, -3.778, -6.24], [-2.504, -3.78, -6.237], [-1.26, -1.256, -5.346], [-3.777, -3.774, -5.345], [-6.29, -6.3, -5.342], [-3.774, -6.294, -5.343], [-3.774, -1.263, -5.344], [-1.256, -3.775, -5.334], [-3.775, -5.036, -4.454], [-1.26, 0.001, -4.452], [-3.777, -2.516, -4.452], [-6.296, -5.04, -4.453], [-3.776, -0.004, -4.452], [-1.259, -2.513, -4.452], [-5.036, -5.036, -3.561], [-5.036, -2.518, -3.561], [-2.518, -5.036, -3.561], [-2.518, -2.518, -3.561], [-2.518, 0.0, -3.561], [0.0, 0.0, -3.561], [-5.036, -3.777, -2.67], [-5.036, -1.259, -2.67], [-2.518, -3.777, -2.67], [-2.518, -1.259, -2.67], [-5.036, -6.294, -2.67], [-2.518, -6.294, -2.67], [-3.777, -6.294, -1.78], [-3.777, -3.777, -1.78], [-6.294, -6.294, -1.78], [-6.294, -3.777, -1.78], [-1.259, -1.259, -1.78], [-3.777, -1.259, -1.78], [-3.777, -5.036, -0.89], [-3.777, -2.518, -0.89], [-6.294, -5.036, -0.89], [-1.259, -2.518, -0.89], [-1.259, 0.0, -0.89], [-3.777, 0.0, -0.89], [-2.518, -7.553, 0.0], [-2.518, -5.036, 0.0], [-5.036, -7.553, 0.0], [-5.036, -5.036, 0.0], [-5.036, -2.518, 0.0], [-2.518, -2.518, 0.0], [-2.518, -6.294, 0.89], [-2.518, -3.777, 0.89], [-5.036, -6.294, 0.89], [-5.036, -3.777, 0.89], [-5.036, -1.259, 0.89], [-2.518, -1.259, 0.89], [-3.777, -1.259, 1.78], [-6.294, -6.294, 1.78], [-1.259, -1.259, 1.78], [-3.777, -6.294, 1.78], [-3.777, -3.777, 1.78], [-1.259, -3.777, 1.78], [-6.294, -7.553, 2.67], [-6.294, -5.036, 2.67], [-3.777, -7.553, 2.67], [-3.777, -5.036, 2.67], [-3.777, -2.518, 2.67], [-1.259, -2.518, 2.67], [-2.518, -2.518, 3.561], [-5.036, -7.553, 3.561], [-5.036, -2.518, 3.561], [-2.518, -7.553, 3.561], [-2.518, -5.036, 3.561], [-5.036, -5.036, 3.561], [-2.524, -3.78, 4.452], [-2.517, -1.255, 4.453], [-5.04, -1.255, 4.45], [-5.037, -3.779, 4.45], [-5.039, -6.295, 4.45], [-2.519, -6.294, 4.459], [-6.296, -3.783, 5.335], [-1.26, -1.26, 5.338], [-3.782, -3.772, 5.341], [-3.779, -1.26, 5.338], [-6.286, -6.295, 5.344], [-3.789, -6.289, 5.346], [-1.262, -2.521, 6.212], [-3.784, -2.516, 6.224], [-6.293, -5.042, 6.233], [-6.288, -7.549, 6.241], [-3.792, -5.032, 6.236], [-1.263, 0.004, 6.235], [-2.508, -2.564, 7.094], [-2.526, -5.024, 7.102], [-2.525, -7.548, 7.108], [-5.059, -2.56, 7.124], [-5.023, -7.546, 7.143], [-5.042, -4.968, 7.174], [-2.51, -3.798, 7.876], [-5.051, -1.245, 7.927], [-2.54, -6.287, 7.985], [-2.502, -1.316, 7.981], [-5.056, -3.734, 7.997], [-5.034, -6.264, 8.028], [-3.813, -1.482, 9.203], [-6.316, -6.398, 9.244], [-1.219, -1.119, 9.518], [-2.71, -3.862, 9.604], [-3.787, -6.173, 10.011], [-5.105, -3.262, 10.446], [-3.791, -0.266, 11.29], [-6.442, -5.279, 11.31], [-2.476, -2.409, 11.697], [-3.749, -4.63, 12.287], [-3.753, -7.173, 12.352], [-5.09, -1.744, 12.947], [-6.4, -6.449, 13.565], [-6.388, -3.87, 13.519], [-2.56, -1.045, 14.111], [-3.821, -5.734, 14.664], [-3.917, -3.173, 14.701], [-5.093, -0.373, 15.211], [-1.265, -2.497, 15.856], [-6.266, -4.999, 15.869], [-5.06, -7.141, 16.46], [-3.926, -4.322, 16.971], [-3.848, -1.755, 16.995], [-2.574, -6.476, 17.565], [-1.285, -3.605, 18.228], [-1.428, -1.027, 18.227], [-5.072, -5.795, 18.693]]}}], "run_times": ["structure search with the learned potential PET-MAD (156 atoms): 1,347 s on 16 vCPUs (AMD EPYC).", "r²SCAN relaxation in our DFT code (156 atoms): 155 s on 16 vCPUs (AMD EPYC).", "r²SCAN single point in our DFT code (156 atoms): 245 s on 16 vCPUs (AMD EPYC)."]}